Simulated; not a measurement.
{"formula": "TlInSe2", "space_group": "I4/mcm", "property": "the band gap in LAK, TASK, mTASK or HLE17, semilocal stand-ins for a hybrid", "method": {"name": "a meta-GGA made for gaps, starting from the crystal as relaxed in r²SCAN+rVV10", "program": "VASP 6.6.1", "settings": {"functional": "TASK"}, "run_in": "TASK", "in_general": "Each meta-GGA is self-consistent on the ground state's structure and magnetic order, without spin–orbit coupling. In our tests against measured gaps, mean errors for s–p semiconductors and wide-gap insulators were: TASK +0.1 and −0.5 eV, mTASK +0.4 and +0.5, LAK −0.2 and −2.4, HLE17 −0.3 and −1.7, and r²SCAN −0.6 and −2.5. All were low for oxides with empty d shells, and TASK averaged −0.7 in oxides and fluorides. VASP gives the levels, and our own scripts find the band edges. Any check in GPAW calls Libxc through a wrapper of our own for LAK and HLE17, and makes some of its PAW files afresh.", "caveats": ["With Tl, Pb or Bi, TASK's gaps lay 0.9 eV over the measured ones on average in our 15 tests, partly for want of spin–orbit coupling."]}, "notes": ["With Tl, Pb or Bi, TASK's gaps lay 0.9 eV over the measured ones on average in our 15 tests, partly for want of spin–orbit coupling."], "values": {"band_gap_in_TASK_in_eV": 1.79, "excess_of_the_least_direct_gap_over_the_band_gap_in_TASK_in_eV": 0}, "structure": {"cell": {"a": 8.06, "c": 6.859}, "sites": [["Tl", "4a", 0, 0, 0.25], ["In", "4b", 0, 0.5, 0.25], ["Se", "8h", 0.1736, 0.6736, 0]], "relaxed_in": "r²SCAN+rVV10", "starting_structure": "a measured one from the Crystallography Open Database"}, "notes_on_the_results": {"notes": ["Band gap in TASK, by VASP, on the structure that r²SCAN+rVV10 gave: 1.79 eV, direct, at the zone-boundary point k = (1, 0, 0). Here k is in the reciprocal axes of the conventional cell.", "Band gap in r²SCAN+rVV10 itself, by our DFT code in the ground state: 0.92 eV, direct, at the zone-boundary point k = (1, 0, 0)."]}, "run_times": {"this_calculation": ["VASP, TASK ground state and band-edge search (8 atoms, 5×5×5 k-mesh): 4.2 min on 16 vCPUs (AMD EPYC)."]}}